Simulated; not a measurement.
{"formula": "C5H3Cl2HgI2N", "space_group": "C2/c", "property": "band gap", "method": {"name": "HSE06, without phonons or spin–orbit coupling, but for the values that name the coupling", "program": "dft", "known_error": "In our tests on 150 semiconductors to which it gave 1 to 4 eV, HSE06 missed the measured gap by 0.3 eV on average, and was up to about 1 eV too narrow in ionic ones."}, "notes": ["The change that spin–orbit coupling makes to the gap is from HSE06 made self-consistent with it.", "In our tests on 16 gaps under 4 eV, HSE06 with the coupling was 0.2 eV narrower than measured on average, and it can be 1 eV narrower in an ionic crystal.", "Coordinates of k are in the reciprocal axes of the conventional cell."], "structure": {"cell": {"a": 29.862, "b": 4.262, "c": 18.476, "beta": 114.86}, "sites": [["Hg", "8f", 0.1057, 0.1071, 0.4778], ["C", "8f", 0.0954, 0.0607, 0.1503], ["C", "8f", 0.1067, 0.0766, 0.2313], ["C", "8f", 0.1486, 0.0706, 0.7863], ["C", "8f", 0.1638, 0.2489, 0.675], ["C", "8f", 0.1774, 0.2351, 0.7567], ["N", "8f", 0.1237, 0.1006, 0.6239], ["H", "8f", 0.0632, 0.1785, 0.1062], ["H", "8f", 0.1586, 0.0577, 0.8497], ["H", "8f", 0.1855, 0.3796, 0.6505], ["I", "8f", 0.0307, 0.2993, 0.9234], ["I", "8f", 0.1837, 0.4413, 0.4898], ["Cl", "8f", 0.0682, 0.2781, 0.263], ["Cl", "8f", 0.2304, 0.4222, 0.8209]], "relaxed_in": "r²SCAN+rVV10", "starting_structure": "a measured one from the Crystallography Open Database"}, "values": {"band_gap_eV": 3.14, "gap_type": "indirect", "valence_top_at": "Γ", "conduction_bottom_at": "zone-boundary point k = (0.5, 0.5, −0.5)", "least_direct_gap_eV": 3.43, "least_direct_gap_at": "zone-boundary point k = (0.5, 0.5, −0.5)", "band_gap_with_spin_orbit_eV": 3.03, "least_direct_gap_with_spin_orbit_eV": 3.3}, "ground_state": {"method": "r²SCAN+rVV10", "program": "dft", "energy_above_hull_meV_per_atom": 257, "band_gap_eV": 2.44, "band_gap_with_spin_orbit_eV": 2.34, "magnetic_order": "none"}, "run_times": {"this_property": ["HSE06 single point with band energies, 2 runs (56 atoms, 5 k-points): 26 s (bands at 1 k-point) and 35 s (bands at 5 k-points) on 32 vCPUs.", "HSE06+SOC single point with band energies (56 atoms, 5 k-points, bands at 1 k-point): 2.1 min on 32 vCPUs (AMD EPYC).", "Together these used 99 vCPU-minutes."]}}